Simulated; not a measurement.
{"formula": "MgGa4Al", "space_group": "P6/mmm", "property": "electric field gradients and quadrupole couplings", "method": {"name": "r²SCAN", "program": "dft", "known_error": "In our tests on 74 crystals, 83 quadrupole couplings of various elements lay typically 10% from the measured ones, and within 25% four times in five, though small ones can be far off."}, "notes": ["The gradients are for atoms at rest. Vzz is the tensor's principal value of largest size. A coupling is the size of eQVzz/h, for the isotope's tabulated quadrupole moment Q (Stone, IAEA, INDC(NDS)-0833, 2021)."], "caution": "Some of these results are doubtful; see the notes after them.", "structure": {"cell": {"a": 4.555, "c": 5.865}, "sites": [["Mg", "1a", 0, 0, 0], ["Ga", "4h", "1/3", "2/3", 0.2618], ["Al", "1b", 0, 0, 0.5]], "relaxed_in": "r²SCAN", "starting_structure": "a calculated one from the Alexandria database"}, "values": {"sites": {"Mg": {"Vzz_1e21_V_per_m2": -0.64, "asymmetry": 0.05, "isotope": "25Mg", "quadrupole_coupling_size_MHz": 3.07, "highest_NQR_line_MHz": 0.922}, "Ga": {"Vzz_1e21_V_per_m2": 2.47, "asymmetry": 0.12, "isotope": "69Ga", "quadrupole_coupling_size_MHz": 10.2, "highest_NQR_line_MHz": 5.12}, "Al": {"Vzz_1e21_V_per_m2": -0.7, "asymmetry": 0.06, "Vzz_axis": "along c (towards a neighbouring Mg)", "isotope": "27Al", "quadrupole_coupling_size_MHz": 2.48, "highest_NQR_line_MHz": 0.744}}}, "ground_state": {"method": "r²SCAN", "program": "dft", "energy_above_hull_meV_per_atom": 118, "magnetic_order": "none"}, "notes_on_the_results": {"notes": ["By Löwdin's projections, Al's p orbital along the axis of Vzz holds 0.70 electrons, and the two across it 0.56 each on average. These counts move charge from anions to cations, so they compare only between sites with like neighbours, and to about 0.03 electron. In our tests an imbalance of under 0.2 electron followed the gradient poorly.", "At Mg and Ga, a coarser mesh of k-points may change the gradient by up to a quarter, or by 0.04 × 10²¹ V/m² where it is small.", "The remaining notes are on the crystal's structure and ground state.", "The crystal's relaxation began in space group C2/m with 6 atoms in the primitive cell, and ended within 0.03 Å of the higher symmetry of space group P6/mmm."]}, "run_times": {"this_property": ["r²SCAN single point with electric field gradients, 2 runs (6 atoms): 12 s (1,728 k-points) and 15 s (3,888 k-points) on 16 vCPUs.", "r²SCAN single point (6 atoms, 896 k-points): 20 s on 16 vCPUs (Intel Xeon).", "Together these used 13 vCPU-minutes."]}}